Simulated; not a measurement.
{"formula": "Ba4Ag4Si2Te9", "space_group": "Pbam", "property": "infrared spectrum", "method": {"name": "r²SCAN+rVV10, from the harmonic vibrations at Γ and the Born charges, with the response to a field in r²SCAN", "program": "dft", "known_error": "In our tests of r²SCAN on 200 measured infrared and Raman lines of 41 crystals, half of the frequencies were within 1.6% and nine in ten within 7%, soft ones worst, but no intensity was compared with a measurement."}, "notes": ["By symmetry, the optical modes are 15Ag + 15B1g + 12B2g + 12B3g, seen in Raman spectra alone; 11B1u + 17B2u + 17B3u, seen in infrared spectra alone; and 12Au, seen in neither.", "Only a few kinds of bond are examined in naming a mode's motion, so it may also stretch others.", "The lines are at their harmonic, transverse frequencies. Stability away from Γ wasn't calculated. Intensities are areas, averaged over directions and for a mole of the formula as it's written. A relative one has the largest as 100, and is null where symmetry forbids the line. Brackets give the direction of the field that is absorbed. Only the main shares of the kinetic energy are given.", "The values leave out spin–orbit coupling.", "The remaining notes are on the crystal's structure and ground state.", "r²SCAN+rVV10 puts Cu's and Ag's filled d levels too high, so such a compound's gap is typically 0.6 to 1.1 eV too narrow, and can close."], "caution": "Some of these results are doubtful; see the notes after them.", "values": {"infrared_active_lines": 45, "strongest_line_cm-1": 347, "its_intensity_km_per_mol": 386, "total_intensity_km_per_mol": 2406, "highest_polar_longitudinal_frequency_cm-1": 374, "lines": [{"frequency_cm-1": 31, "symmetry": "Au", "relative_intensity": null, "raman_active": false, "kinetic_energy": "Ag 65%, Te 31%"}, {"frequency_cm-1": 31, "symmetry": "B2g", "relative_intensity": null, "raman_active": true, "kinetic_energy": "Ag 54%, Te 24%, Ba 22%"}, {"frequency_cm-1": 36, "symmetry": "B2u (∥ b)", "relative_intensity": 5, "raman_active": false, "kinetic_energy": "Ag 59%, Te 27%"}, {"frequency_cm-1": 36, "symmetry": "B3g", "relative_intensity": null, "raman_active": true, "kinetic_energy": "Ag 91%", "motion": "stretches Ag–Te"}, {"frequency_cm-1": 38, "symmetry": "B3u (∥ a)", "relative_intensity": 0, "raman_active": false, "kinetic_energy": "Ag 76%, Te 20%"}, {"frequency_cm-1": 40, "symmetry": "B2u (∥ b)", "relative_intensity": 2, "raman_active": false, "kinetic_energy": "Te 49%, Ag 45%"}, {"frequency_cm-1": 41, "symmetry": "B1u (∥ c)", "relative_intensity": 1, "raman_active": false, "kinetic_energy": "Ag 50%, Te 31%, Ba 19%"}, {"frequency_cm-1": 41, "symmetry": "B2g", "relative_intensity": null, "raman_active": true, "kinetic_energy": "Te 38%, Ag 33%, Ba 28%"}, {"frequency_cm-1": 43, "symmetry": "B2g", "relative_intensity": null, "raman_active": true, "kinetic_energy": "Ag 64%, Ba 20%, Te 16%", "motion": "stretches Ag–Te"}, {"frequency_cm-1": 44, "symmetry": "Ag", "relative_intensity": null, "raman_active": true, "kinetic_energy": "Ba 52%, Te 44%"}, {"frequency_cm-1": 45, "symmetry": "B2u (∥ b)", "relative_intensity": 0, "raman_active": false, "kinetic_energy": "Ag 73%, Te 24%"}, {"frequency_cm-1": 47, "symmetry": "B3u (∥ a)", "relative_intensity": 0, "raman_active": false, "kinetic_energy": "Ag 73%, Te 19%", "motion": "stretches Ag–Te"}, {"frequency_cm-1": 48, "symmetry": "B3g", "relative_intensity": null, "raman_active": true, "kinetic_energy": "Ag 90%", "motion": "stretches Ag–Te"}, {"frequency_cm-1": 51, "symmetry": "B2g", "relative_intensity": null, "raman_active": true, "kinetic_energy": "Te 49%, Ag 45%"}, {"frequency_cm-1": 51, "symmetry": "B1u (∥ c)", "relative_intensity": 1, "raman_active": false, "kinetic_energy": "Ba 55%, Te 42%"}, {"frequency_cm-1": 52, "symmetry": "B3g", "relative_intensity": null, "raman_active": true, "kinetic_energy": "Te 53%, Ba 25%, Ag 21%"}, {"frequency_cm-1": 53, "symmetry": "Ag", "relative_intensity": null, "raman_active": true, "kinetic_energy": "Ag 60%, Ba 20%, Te 20%"}, {"frequency_cm-1": 53, "symmetry": "Au", "relative_intensity": null, "raman_active": false, "kinetic_energy": "Te 59%, Ba 38%"}, {"frequency_cm-1": 53, "symmetry": "B2u (∥ b)", "relative_intensity": 0, "raman_active": false, "kinetic_energy": "Te 42%, Ba 42%, Ag 16%"}, {"frequency_cm-1": 54, "symmetry": "B3g", "relative_intensity": null, "raman_active": true, "kinetic_energy": "Ba 39%, Te 39%, Ag 21%"}, {"frequency_cm-1": 54, "symmetry": "B3u (∥ a)", "relative_intensity": 1, "raman_active": false, "kinetic_energy": "Te 61%, Ba 24%"}, {"frequency_cm-1": 56, "symmetry": "Au", "relative_intensity": null, "raman_active": false, "kinetic_energy": "Te 36%, Ba 36%, Ag 27%"}, {"frequency_cm-1": 56, "symmetry": "B3u (∥ a)", "relative_intensity": 0, "raman_active": false, "kinetic_energy": "Te 42%, Ag 37%, Ba 21%"}, {"frequency_cm-1": 56, "symmetry": "B1g", "relative_intensity": null, "raman_active": true, "kinetic_energy": "Te 37%, Ag 33%, Ba 29%"}, {"frequency_cm-1": 58, "symmetry": "Ag", "relative_intensity": null, "raman_active": true, "kinetic_energy": "Te 38%, Ag 32%, Ba 29%"}, {"frequency_cm-1": 60, "symmetry": "B2g", "relative_intensity": null, "raman_active": true, "kinetic_energy": "Te 36%, Ag 34%, Ba 29%"}, {"frequency_cm-1": 61, "symmetry": "B1u (∥ c)", "relative_intensity": 3, "raman_active": false, "kinetic_energy": "Ag 48%, Ba 38%"}, {"frequency_cm-1": 61, "symmetry": "B1g", "relative_intensity": null, "raman_active": true, "kinetic_energy": "Te 46%, Ag 42%"}, {"frequency_cm-1": 61, "symmetry": "B2u (∥ b)", "relative_intensity": 1, "raman_active": false, "kinetic_energy": "Te 75%, Ba 16%"}, {"frequency_cm-1": 62, "symmetry": "B3u (∥ a)", "relative_intensity": 0, "raman_active": false, "kinetic_energy": "Te 66%, Ag 17%"}, {"frequency_cm-1": 62, "symmetry": "Au", "relative_intensity": null, "raman_active": false, "kinetic_energy": "Ba 54%, Te 29%, Ag 15%"}, {"frequency_cm-1": 63, "symmetry": "B3g", "relative_intensity": null, "raman_active": true, "kinetic_energy": "Ba 46%, Te 45%"}, {"frequency_cm-1": 64, "symmetry": "B1g", "relative_intensity": null, "raman_active": true, "kinetic_energy": "Ba 42%, Te 39%, Ag 19%"}, {"frequency_cm-1": 66, "symmetry": "B3u (∥ a)", "relative_intensity": 2, "raman_active": false, "kinetic_energy": "Te 61%, Ba 19%, Ag 18%"}, {"frequency_cm-1": 67, "symmetry": "Au", "relative_intensity": null, "raman_active": false, "kinetic_energy": "Ag 46%, Te 34%, Ba 18%"}, {"frequency_cm-1": 68, "symmetry": "B2g", "relative_intensity": null, "raman_active": true, "kinetic_energy": "Ba 83%"}, {"frequency_cm-1": 68, "symmetry": "B1u (∥ c)", "relative_intensity": 6, "raman_active": false, "kinetic_energy": "Ba 50%, Ag 37%", "motion": "stretches Ag–Te"}, {"frequency_cm-1": 70, "symmetry": "B3g", "relative_intensity": null, "raman_active": true, "kinetic_energy": "Ba 85%"}, {"frequency_cm-1": 73, "symmetry": "B2u (∥ b)", "relative_intensity": 1, "raman_active": false, "kinetic_energy": "Te 66%, Ag 18%"}, {"frequency_cm-1": 75, "symmetry": "B1u (∥ c)", "relative_intensity": 15, "raman_active": false, "kinetic_energy": "Te 75%"}, {"frequency_cm-1": 76, "symmetry": "Ag", "relative_intensity": null, "raman_active": true, "kinetic_energy": "Te 73%, Ag 23%"}, {"frequency_cm-1": 76, "symmetry": "Au", "relative_intensity": null, "raman_active": false, "kinetic_energy": "Te 49%, Ba 42%"}, {"frequency_cm-1": 78, "symmetry": "B3u (∥ a)", "relative_intensity": 5, "raman_active": false, "kinetic_energy": "Te 66%, Ag 19%"}, {"frequency_cm-1": 79, "symmetry": "B2u (∥ b)", "relative_intensity": 16, "raman_active": false, "kinetic_energy": "Te 50%, Ag 39%"}, {"frequency_cm-1": 79, "symmetry": "B1g", "relative_intensity": null, "raman_active": true, "kinetic_energy": "Ba 68%, Te 20%"}, {"frequency_cm-1": 79, "symmetry": "B3g", "relative_intensity": null, "raman_active": true, "kinetic_energy": "Te 76%, Ba 21%"}, {"frequency_cm-1": 82, "symmetry": "B3u (∥ a)", "relative_intensity": 30, "raman_active": false, "kinetic_energy": "Te 66%, Ba 26%"}, {"frequency_cm-1": 83, "symmetry": "B1u (∥ c)", "relative_intensity": 2, "raman_active": false, "kinetic_energy": "Te 78%", "motion": "bends Si₂Te₆ groups"}, {"frequency_cm-1": 84, "symmetry": "Ag", "relative_intensity": null, "raman_active": true, "kinetic_energy": "Te 59%, Ba 26%"}, {"frequency_cm-1": 84, "symmetry": "B1g", "relative_intensity": null, "raman_active": true, "kinetic_energy": "Te 73%, Ba 19%"}, {"frequency_cm-1": 85, "symmetry": "Au", "relative_intensity": null, "raman_active": false, "kinetic_energy": "Te 84%"}, {"frequency_cm-1": 86, "symmetry": "B2u (∥ b)", "relative_intensity": 8, "raman_active": false, "kinetic_energy": "Te 71%, Ba 16%"}, {"frequency_cm-1": 87, "symmetry": "B1g", "relative_intensity": null, "raman_active": true, "kinetic_energy": "Ag 57%, Te 31%"}, {"frequency_cm-1": 87, "symmetry": "B1u (∥ c)", "relative_intensity": 4, "raman_active": false, "kinetic_energy": "Te 80%"}, {"frequency_cm-1": 87, "symmetry": "Ag", "relative_intensity": null, "raman_active": true, "kinetic_energy": "Te 50%, Ba 31%, Ag 19%"}, {"frequency_cm-1": 90, "symmetry": "B3g", "relative_intensity": null, "raman_active": true, "kinetic_energy": "Te 72%, Ba 24%"}, {"frequency_cm-1": 91, "symmetry": "B2g", "relative_intensity": null, "raman_active": true, "kinetic_energy": "Ba 57%, Te 42%"}, {"frequency_cm-1": 91, "symmetry": "Au", "relative_intensity": null, "raman_active": false, "kinetic_energy": "Te 75%, Ba 22%"}, {"frequency_cm-1": 92, "symmetry": "B3u (∥ a)", "relative_intensity": 6, "raman_active": false, "kinetic_energy": "Ba 53%, Te 34%"}, {"frequency_cm-1": 92, "symmetry": "B2u (∥ b)", "relative_intensity": 52, "raman_active": false, "kinetic_energy": "Ba 49%, Te 45%"}, {"frequency_cm-1": 93, "symmetry": "B3u (∥ a)", "relative_intensity": 11, "raman_active": false, "kinetic_energy": "Te 76%", "motion": "stretches Ag–Te"}, {"frequency_cm-1": 94, "symmetry": "Ag", "relative_intensity": null, "raman_active": true, "kinetic_energy": "Ba 59%, Te 34%"}, {"frequency_cm-1": 95, "symmetry": "B3u (∥ a)", "relative_intensity": 2, "raman_active": false, "kinetic_energy": "Te 55%, Ba 40%"}, {"frequency_cm-1": 95, "symmetry": "B1g", "relative_intensity": null, "raman_active": true, "kinetic_energy": "Te 64%, Ba 21%", "motion": "bends Si₂Te₆ groups"}, {"frequency_cm-1": 96, "symmetry": "B2u (∥ b)", "relative_intensity": 2, "raman_active": false, "kinetic_energy": "Ba 66%, Te 26%"}, {"frequency_cm-1": 97, "symmetry": "B2g", "relative_intensity": null, "raman_active": true, "kinetic_energy": "Te 64%, Ba 28%", "motion": "bends Si₂Te₆ groups"}, {"frequency_cm-1": 97, "symmetry": "Au", "relative_intensity": null, "raman_active": false, "kinetic_energy": "Te 46%, Ba 45%"}, {"frequency_cm-1": 99, "symmetry": "Ag", "relative_intensity": null, "raman_active": true, "kinetic_energy": "Te 46%, Ba 37%, Ag 17%"}, {"frequency_cm-1": 101, "symmetry": "B1g", "relative_intensity": null, "raman_active": true, "kinetic_energy": "Te 49%, Ba 39%"}, {"frequency_cm-1": 101, "symmetry": "B2g", "relative_intensity": null, "raman_active": true, "kinetic_energy": "Te 87%"}, {"frequency_cm-1": 101, "symmetry": "B2u (∥ b)", "relative_intensity": 21, "raman_active": false, "kinetic_energy": "Te 64%, Ba 28%", "motion": "stretches Ag–Te"}, {"frequency_cm-1": 101, "symmetry": "B3u (∥ a)", "relative_intensity": 37, "raman_active": false, "kinetic_energy": "Te 56%, Ba 38%"}, {"frequency_cm-1": 104, "symmetry": "B1u (∥ c)", "relative_intensity": 88, "raman_active": false, "kinetic_energy": "Te 60%, Ba 36%"}, {"frequency_cm-1": 104, "symmetry": "B3g", "relative_intensity": null, "raman_active": true, "kinetic_energy": "Te 64%, Ba 27%"}, {"frequency_cm-1": 104, "symmetry": "Ag", "relative_intensity": null, "raman_active": true, "kinetic_energy": "Te 73%, Ba 15%", "motion": "bends Si₂Te₆ groups"}, {"frequency_cm-1": 107, "symmetry": "B2g", "relative_intensity": null, "raman_active": true, "kinetic_energy": "Te 78%, Ba 16%", "motion": "bends Si₂Te₆ groups"}, {"frequency_cm-1": 109, "symmetry": "Ag", "relative_intensity": null, "raman_active": true, "kinetic_energy": "Te 54%, Ba 23%, Ag 22%"}, {"frequency_cm-1": 109, "symmetry": "B1g", "relative_intensity": null, "raman_active": true, "kinetic_energy": "Te 58%, Ba 34%"}, {"frequency_cm-1": 110, "symmetry": "Au", "relative_intensity": null, "raman_active": false, "kinetic_energy": "Te 67%, Ba 26%", "motion": "bends Si₂Te₆ groups"}, {"frequency_cm-1": 110, "symmetry": "B1u (∥ c)", "relative_intensity": 5, "raman_active": false, "kinetic_energy": "Te 63%, Ba 34%", "motion": "bends Si₂Te₆ groups"}, {"frequency_cm-1": 112, "symmetry": "B1g", "relative_intensity": null, "raman_active": true, "kinetic_energy": "Te 67%, Ba 21%"}, {"frequency_cm-1": 113, "symmetry": "B3g", "relative_intensity": null, "raman_active": true, "kinetic_energy": "Te 69%, Ba 28%", "motion": "bends Si₂Te₆ groups"}, {"frequency_cm-1": 114, "symmetry": "B2u (∥ b)", "relative_intensity": 9, "raman_active": false, "kinetic_energy": "Te 75%", "motion": "stretches Ag–Te"}, {"frequency_cm-1": 117, "symmetry": "B3u (∥ a)", "relative_intensity": 0, "raman_active": false, "kinetic_energy": "Te 76%", "motion": "bends Si₂Te₆ groups"}, {"frequency_cm-1": 119, "symmetry": "B1u (∥ c)", "relative_intensity": 2, "raman_active": false, "kinetic_energy": "Te 81%, Ag 16%", "motion": "bends Si₂Te₆ groups"}, {"frequency_cm-1": 119, "symmetry": "Au", "relative_intensity": null, "raman_active": false, "kinetic_energy": "Te 79%", "motion": "bends Si₂Te₆ groups"}, {"frequency_cm-1": 120, "symmetry": "B2u (∥ b)", "relative_intensity": 17, "raman_active": false, "kinetic_energy": "Te 83%"}, {"frequency_cm-1": 122, "symmetry": "Ag", "relative_intensity": null, "raman_active": true, "kinetic_energy": "Te 68%, Ag 32%", "motion": "stretches Ag–Te"}, {"frequency_cm-1": 127, "symmetry": "B1g", "relative_intensity": null, "raman_active": true, "kinetic_energy": "Te 75%, Ag 23%", "motion": "stretches Ag–Te"}, {"frequency_cm-1": 131, "symmetry": "B3g", "relative_intensity": null, "raman_active": true, "kinetic_energy": "Ag 53%, Te 46%", "motion": "stretches Ag–Te"}, {"frequency_cm-1": 132, "symmetry": "B2g", "relative_intensity": null, "raman_active": true, "kinetic_energy": "Ag 52%, Te 47%", "motion": "stretches Ag–Te"}, {"frequency_cm-1": 137, "symmetry": "Ag", "relative_intensity": null, "raman_active": true, "kinetic_energy": "Ag 64%, Te 35%", "motion": "stretches Ag–Te"}, {"frequency_cm-1": 137, "symmetry": "B2u (∥ b)", "relative_intensity": 0, "raman_active": false, "kinetic_energy": "Te 64%, Ag 33%", "motion": "stretches Ag–Te"}, {"frequency_cm-1": 138, "symmetry": "B1g", "relative_intensity": null, "raman_active": true, "kinetic_energy": "Ag 66%, Te 34%", "motion": "stretches Ag–Te"}, {"frequency_cm-1": 138, "symmetry": "B3u (∥ a)", "relative_intensity": 32, "raman_active": false, "kinetic_energy": "Te 62%, Ag 36%", "motion": "stretches Ag–Te"}, {"frequency_cm-1": 144, "symmetry": "Ag", "relative_intensity": null, "raman_active": true, "kinetic_energy": "Te 95%", "motion": "stretches Si–Te symmetrically"}, {"frequency_cm-1": 144, "symmetry": "B2u (∥ b)", "relative_intensity": 14, "raman_active": false, "kinetic_energy": "Te 51%, Ag 48%", "motion": "stretches Ag–Te"}, {"frequency_cm-1": 146, "symmetry": "B3u (∥ a)", "relative_intensity": 7, "raman_active": false, "kinetic_energy": "Te 51%, Ag 47%", "motion": "stretches Ag–Te"}, {"frequency_cm-1": 146, "symmetry": "B1g", "relative_intensity": null, "raman_active": true, "kinetic_energy": "Te 97%", "motion": "stretches Si–Te symmetrically"}, {"frequency_cm-1": 230, "symmetry": "B2u (∥ b)", "relative_intensity": 22, "raman_active": false, "kinetic_energy": "Si 74%, Te 26%", "motion": "stretches Si–Te symmetrically"}, {"frequency_cm-1": 234, "symmetry": "B3u (∥ a)", "relative_intensity": 19, "raman_active": false, "kinetic_energy": "Si 76%, Te 24%", "motion": "stretches Si–Te symmetrically"}, {"frequency_cm-1": 347, "symmetry": "B1u (∥ c)", "relative_intensity": 100, "raman_active": false, "kinetic_energy": "Si 88%", "motion": "stretches Si–Te antisymmetrically"}, {"frequency_cm-1": 351, "symmetry": "B2g", "relative_intensity": null, "raman_active": true, "kinetic_energy": "Si 91%", "motion": "stretches Si–Te antisymmetrically"}, {"frequency_cm-1": 351, "symmetry": "Au", "relative_intensity": null, "raman_active": false, "kinetic_energy": "Si 89%", "motion": "stretches Si–Te antisymmetrically"}, {"frequency_cm-1": 355, "symmetry": "B3g", "relative_intensity": null, "raman_active": true, "kinetic_energy": "Si 92%", "motion": "stretches Si–Te antisymmetrically"}, {"frequency_cm-1": 370, "symmetry": "B2u (∥ b)", "relative_intensity": 24, "raman_active": false, "kinetic_energy": "Si 88%", "motion": "stretches Si–Te antisymmetrically"}, {"frequency_cm-1": 371, "symmetry": "B3u (∥ a)", "relative_intensity": 46, "raman_active": false, "kinetic_energy": "Si 88%", "motion": "stretches Si–Te antisymmetrically"}, {"frequency_cm-1": 374, "symmetry": "Ag", "relative_intensity": null, "raman_active": true, "kinetic_energy": "Si 90%", "motion": "stretches Si–Te antisymmetrically"}, {"frequency_cm-1": 375, "symmetry": "B1g", "relative_intensity": null, "raman_active": true, "kinetic_energy": "Si 91%", "motion": "stretches Si–Te antisymmetrically"}, {"frequency_cm-1": 478, "symmetry": "B1g", "relative_intensity": null, "raman_active": true, "kinetic_energy": "Si 99%", "motion": "stretches Si–Si"}, {"frequency_cm-1": 479, "symmetry": "Ag", "relative_intensity": null, "raman_active": true, "kinetic_energy": "Si 99%", "motion": "stretches Si–Si"}]}, "structure": {"cell": {"a": 8.658, "b": 13.598, "c": 10.249}, "sites": [["Ag", "4e", 0, 0, 0.1386], ["Ag", "4g", 0.2333, 0.1212, 0], ["Ba", "8i", 0.1186, 0.3246, 0.2407], ["Si", "4h", 0.078, 0.07, 0.5], ["Te", "2c", 0, 0.5, 0], ["Te", "4g", 0.0835, 0.8129, 0], ["Te", "4h", 0.0979, 0.785, 0.5], ["Te", "8i", 0.2448, 0.0632, 0.298]], "relaxed_in": "r²SCAN+rVV10", "starting_structure": "a calculated one from the Open Quantum Materials Database"}, "ground_state": {"method": "r²SCAN+rVV10", "program": "dft", "energy_above_hull_meV_per_atom": 0, "magnetic_order": "none"}, "notes_on_the_results": {"notes": ["The second strongest line, at 104 cm⁻¹, is 88% as strong as the strongest, so a small error could make them change places.", "The Born charges, as means over directions and each element's atoms, are 1.22 for Ag, 2.69 for Ba, 1.70 for Si and −2.12 for Te. A line's dipole needn't follow from the mean Born charges, since their principal values run from 0.70 to 1.67 for Ag, from 1.20 to 2.14 for Si and from −3.19 to −1.66 for Te."]}, "run_times": {"this_property": ["r²SCAN+rVV10 finite-difference Γ-point phonons with their ground state (38 atoms, 24 k-points): 23 min on 16 vCPUs (Intel Xeon).", "r²SCAN DFPT permittivity and Born charges with their ground state (38 atoms, 24 k-points, 72-point k-mesh for the density and further k-points of its own for the field's response): 28 min on 16 vCPUs (Intel Xeon).", "Together these used 14 vCPU-hours."]}}